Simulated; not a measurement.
{"formula": "WNi6Rh", "space_group": "I4/mmm", "property": "Bader charges", "method": {"name": "r²SCAN, with Bader's analysis of the density", "program": "our DFT code", "known_error": "In our tests on over 100 crystals, our DFT code's and VASP's mean charges of an element differed by 0.01 e in the median, and by about 0.3 e at most, in perchlorates, where our DFT code's match a calculation with all the electrons."}, "notes": ["Sites are numbered by element in the order of the structure's list, and are given only where an element's atoms differ by 0.05 e or more.", "A Bader charge is not an oxidation state: in a salt it's usually smaller, and in an alloy it also counts how the atoms share the space.", "Our own script averages the atoms' charges, and gives any maximum of the density on a bond between two like atoms of a non-metal or metalloid to those atoms.", "Electrons between the atoms, as in an electride, count as an atom's unless the density has a maximum there.", "The values leave out spin–orbit coupling.", "The remaining notes are on the crystal's structure and ground state.", "r²SCAN can give a metal moments that are too large, or that the real one lacks, and can choose the wrong order."], "structure": {"cell": {"a": 3.649, "c": 13.884}, "sites": [["W", "2a", 0, 0, 0], ["Ni", "4e", 0, 0, 0.2523], ["Ni", "8g", 0, 0.5, 0.1303], ["Rh", "2b", 0, 0, 0.5]], "relaxed_in": "r²SCAN", "starting_structure": "a calculated one from the Alexandria database"}, "values": {"mean_charges_e": {"W": 0.96, "Ni": -0.07, "Rh": -0.57}, "charges_of_unlike_sites_e": {"Ni1": -0.02, "Ni2": -0.09}, "mean_basin_volumes_Å3": {"W": 13.0, "Ni": 10.9, "Rh": 14.2}}, "ground_state": {"method": "r²SCAN", "program": "our DFT code", "energy_above_hull_meV_per_atom": 79, "magnetic_order": "ferromagnetic"}, "run_times": {"this_property": ["Our DFT code, r²SCAN single point with Bader charges (8 atoms, 1,024 k-points, spin-polarised): 2.3 min on 4 vCPUs (AMD EPYC)."]}}